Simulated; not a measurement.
{"formula": "K3AsSe4", "space_group": "Pnma", "property": "refractive index and optical absorption", "method": {"name": "r²SCAN+rVV10 by independent particles, moved to HSE06's gap, without excitons, local fields, phonons or spin–orbit coupling", "program": "dft", "known_error": "In our tests on 54 crystals with direct gaps over 1.2 eV, it missed the refractive index measured below the gap by 3% on average, while Abbe numbers were about a quarter too high, and absorption near the edge was often only half the measured."}, "notes": ["Local fields, which are strong in a molecule or a molecular ion, would lower the index most along its bonds, and can halve the birefringence.", "The onsets share the error of HSE06's gap. In our tests on 150 semiconductors to which it gave 1 to 4 eV, HSE06 missed the measured gap by 0.3 eV on average, and was up to about 1 eV too narrow in ionic ones.", "The remaining notes are on the crystal's structure and ground state.", "The gap in r²SCAN+rVV10 is typically 20 to 30% too narrow, by our tests."], "caution": "The crystal's structure or ground state is in some doubt; see the notes after the results.", "values": {"refractive_index_at_long_wavelengths": 2.19, "electronic_permittivity": 4.82, "refractive_index_at_589_nm": 2.44, "refractive_index_at_589_nm_by_polarisation": {"along a": 2.53, "along b": 2.5, "along c": 2.27}, "birefringence_at_long_wavelengths": 0.127, "birefringence_at_589_nm": 0.259, "abbe_number": null, "onset_of_direct_absorption_at_1_per_μm_eV": 2.43, "onset_above_band_gap_eV": 0.2, "onset_of_direct_absorption_at_10_per_μm_eV": 2.63, "direct_absorption_at_589_nm_per_μm": 0, "efficiency_of_an_ideal_solar_cell_0.5_μm_thick_by_direct_absorption_percent": 12.8}, "structure": {"cell": {"a": 9.366, "b": 10.914, "c": 9.734}, "sites": [["K", "4c", 0.1403, 0.25, 0.0861], ["K", "8d", 0.0627, 0.5449, 0.3057], ["As", "4c", 0.2216, 0.25, 0.5244], ["Se", "4c", 0.0031, 0.25, 0.4074], ["Se", "4c", 0.1797, 0.25, 0.7588], ["Se", "8d", 0.1513, 0.5738, 0.9689]], "relaxed_in": "r²SCAN+rVV10", "starting_structure": "a calculated one from the Materials Project"}, "ground_state": {"method": "r²SCAN+rVV10", "program": "dft", "energy_above_hull_meV_per_atom": 0, "magnetic_order": "none"}, "notes_on_the_results": {"notes": ["Every transition is moved up by 0.63 eV, which makes the least direct gap 2.23 eV, as in HSE06. That is also its band gap.", "The transition across r²SCAN+rVV10's least direct gap, at Γ, is forbidden or nearly so: its Kane energy 2|p|²/m is under 0.01 eV. The first transition at that point whose mean Kane energy is 1 eV or more lies 0.35 eV higher.", "Some polarisation reaches 1 per μm at 2.41 eV, and at 2.57 eV all of them do, a spread of 0.16 eV. By axis, it is first reached at 2.56 eV along a, 2.41 eV along b and 2.57 eV along c.", "Up to 9 eV, the mean ε₂, smoothed by 0.1 eV, has peaks of 4.2 at 3.1 eV, 4.9 at 5.5 eV, 6.7 at 6.3 eV and 6.0 at 8.5 eV.", "The mean index rises by 0.4393 from 656 to 486 nm, for an Abbe number of 3.3, which doesn't count, since the crystal absorbs at or near those wavelengths.", "Sunlight (AM1.5G) offers 10.1 mA/cm² above the band gap of 2.23 eV, of which a film 500 nm thick on a mirror, with no reflection at its front, absorbs 7.2. With only the radiative loss of a perfect absorber with that gap, a film's efficiency would be 12.8%.", "The remaining notes are on the crystal's structure and ground state.", "Learned potentials relaxed some other structures of this formula and put them higher, and DFT didn't calculate them, so one may still be lower."]}, "run_times": {"this_property": ["HSE06 single point with band energies (32 atoms, 8 k-points, bands at 5 k-points): 45 s on 32 vCPUs (AMD EPYC).", "r²SCAN+rVV10 single point with independent-particle optics (32 atoms, 3×3×3 k-mesh, 384 bands, k·p interpolation between the k-points): 75 s on 16 vCPUs (AMD EPYC).", "r²SCAN+rVV10 single point with independent-particle optics (32 atoms, 3×3×3 k-mesh, 1 k-point for the optics, 61 empty bands): 38 s on 16 vCPUs (AMD EPYC).", "Together these used 54 vCPU-minutes."]}}